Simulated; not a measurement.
{"formula": "Cd(CH4N2S)2(SCN)2·2H2O", "space_group": "P-1", "property": "point defect", "of": {"defect": "F on S's site", "site": ["S", "2i", 0.2591, 0.1133, 0.6981]}, "method": {"name": "r²SCAN+rVV10 supercell at one k-point, searched from several starting structures in PBEsol, corrected for its size, and set against HSE06's band edges", "program": "VASP 6.6.1, with our DFT code for the band edges and the permittivity, and pydefect 0.10.1 for the correction"}, "notes": ["Charges from +1 to −1 were calculated, in a supercell of 116 atoms whose images lie 10.3 Å apart. There, at one mean-value k-point, away from Γ, VASP relaxed twelve defect structures with PBEsol, and then, with r²SCAN+rVV10, the best at each charge that the defect held. A relaxation stops, often at its first step in the second functional, once it is predicted to gain under 4 meV more in the first or 8 meV in the second, and that gain is counted. One that runs out of steps may have up to 50 meV left. The size correction (after Kumagai and Oba) uses a static permittivity of 4.7 to 6.5 by axis. Of two sites it is on the one that is lowest at a charge of +1, by 1.60 eV in PBEsol. Its other charges were started only there, and on another site its levels may differ.", "Only the nearest neighbours are listed, so longer bonds may be left out.", "The remaining notes are on the crystal's structure and ground state.", "The gap in r²SCAN+rVV10 is typically 20 to 30% too narrow, by our tests."], "caution": "Some of these results are doubtful; see the notes after them.", "values": {"stable_charges": null, "transition_levels": null, "formation_energy_with_fermi_level_at_valence_band_top_eV": null, "formation_energy_with_fermi_level_in_mid_gap_eV": null}, "structure": {"cell": {"a": 5.76, "b": 7.15, "c": 8.66, "alpha": 75.14, "beta": 77.95, "gamma": 89.74}, "sites": [["Cd", "1a", 0, 0, 0], ["C", "2i", 0.0767, 0.2039, 0.5646], ["C", "2i", 0.4949, 0.2272, 0.0258], ["O", "2i", 0.3088, 0.5721, 0.6831], ["N", "2i", 0.1527, 0.8458, 0.4002], ["N", "2i", 0.1701, 0.3281, 0.4224], ["N", "2i", 0.3062, 0.1471, 0.0765], ["H", "2i", 0.0651, 0.3797, 0.3423], ["H", "2i", 0.2255, 0.9452, 0.2947], ["H", "2i", 0.2567, 0.7861, 0.4793], ["H", "2i", 0.2858, 0.593, 0.7922], ["H", "2i", 0.3061, 0.4312, 0.6999], ["H", "2i", 0.3475, 0.3639, 0.39], ["S", "2i", 0.2424, 0.6621, 0.0414], ["S", "2i", 0.2591, 0.1133, 0.6981]], "relaxed_in": "r²SCAN+rVV10", "starting_structure": "a measured one from the Crystallography Open Database"}, "ground_state": {"method": "r²SCAN+rVV10", "program": "our DFT code", "energy_above_hull_meV_per_atom": 88, "magnetic_order": "none"}, "notes_on_the_results": {"notes": ["The band edges are HSE06's, by our DFT code, 4.7 eV apart. Aligned by the mean electrostatic potential, HSE06's valence-band top lies 0.42 eV below r²SCAN+rVV10's, and its conduction-band bottom 0.37 eV above r²SCAN+rVV10's, whose gap is 3.94 eV with the supercell's settings. Unless it is said below, a deep level stays put while those edges move, so its depth changes by that edge's shift.", "The defect's levels aren't settled, since at a charge of 0 a run didn't finish or didn't settle.", "The study goes on without counting those runs of the defect, so none of the numbers below is settled. As the Fermi level rises through the gap, the defect's charge goes from +1 to −1. (+1/−1) lies 2.32 eV above the valence-band top and 2.42 eV below the conduction-band bottom. It takes more than one electron at once (negative U), and there the charge 0 lies 0.41 eV higher with its hole self-trapped (and its self-interaction taken out). A missing state could only deepen the donor level.", "At a charge of +1, it has 1 C at 1.34 Å, where S had 1 C at 1.73 Å, and lies 0.6 Å off the site. At a charge of −1, it has 2 H at 1.48 to 2.13 Å and 1 Cd at 2.23 Å, where S had 1 C at 1.73 Å (of which 1 C is now 2.94 Å away), and lies 1.2 Å off the site, and one Cd atom has moved 1.4 Å towards the defect's site.", "Formation energy, not settled: 2.40 eV with the Fermi level in mid-gap (0.13 eV at the valence-band top and 0.03 eV at the conduction-band bottom), with chemical potentials, counted from the elements at 0 K, of −3.49 eV for F and 0.00 eV for S, in equilibrium with elemental C, elemental S, solid C₃H₆N₆, solid (NH₄)₂S₅ from the Materials Project and solid NH₄F from the Materials Project. By these energies the crystal can't form from H₂, N₂ and O₂ at 1000 K and 1 bar (−0.71 eV for H, −1.03 eV for N and −1.10 eV for O), so, of the growths that its competing phases allow, the one that needs the least of those gases is taken, whether or not it is the best. These energies put the crystal 86 meV per atom above its competing phases of other formulas, so it is taken as level with them, which narrows the chemical potentials' range or fixes them.", "At a charge of 0 the defect can capture an electron from the conduction-band bottom, which frees 2.82 eV. Its luminescence isn't settled, since its levels aren't, so these numbers are only for information. The atoms then move, by 4.2 amu^½ Å in mass-weighted distance, and give 0.71 eV to phonons, so the emission peaks at 2.11 eV. Of that relaxation, 0.26 eV is the correction for the cell's size, mostly for the ions' polarisation beyond it. The motion and its forces are only those within the cell. By the forces that set off that motion, the phonons' mean energy is 109 meV, and so the Huang–Rhys factor is 6.5. That makes the band 0.65 eV wide at half its height in the cold, and 0.66 eV at 300 K. The two states' parabolas cross 1.6 eV up, which is the classical barrier to capture without light. Any error in HSE06's gap passes into these energies. This capture is at the level (0/−1), 1.91 eV above the valence-band top and 2.82 eV below the conduction-band bottom. That isn't among the levels above, since the state at a charge of 0 misses being stable by 0.41 eV where it comes nearest. In that state the hole traps itself. 87% of its orbital is on one S. The S's bond to C, of 1.70 Å, lengthens by 0.03 Å. Farther out, four H at 2.20 to 3.91 Å move most, by 0.30 to 0.37 Å.", "At a charge of 0 at least one starting structure didn't settle, or rearranged the whole cell, and is left out.", "The remaining notes are on the crystal's structure and ground state.", "Its volume ends 5% smaller than in the measured structure from which it began. The calculation leaves out thermal and zero-point expansion."], "on_the_method": {"known_error": "Twenty donors' levels were 0.15 eV from measured ones on average, but the seven deeper than 0.1 eV were 0.4 off and the worst 1.4; formation energies were 0.5 eV off for Schottky and Frenkel pairs, nearly all in halides, and a like calculation of neutral oxygen vacancies was 0.8 eV off."}}, "run_times": {"this_property": ["Our DFT code, r²SCAN single point, 2 runs (29 atoms): 7 s (36 k-points) and 13 s (128 k-points) on 16 vCPUs (AMD EPYC).", "Our DFT code, r²SCAN single point with band energies, 4 runs (29 atoms, 36 k-points): from 8 s (bands at 45 k-points) to 11 s (bands at 71 k-points) on 16 vCPUs (AMD EPYC), summing to 38 s.", "Our DFT code, HSE06 single point with band energies (29 atoms, 18 k-points, bands at 5 k-points): 1.9 min on 16 vCPUs (AMD EPYC).", "Our DFT code, r²SCAN single point with band energies (29 atoms, 60 k-points, bands at 4 k-points): 8 s on 16 vCPUs (AMD EPYC).", "Our DFT code, r²SCAN DFPT Γ-point phonons, permittivity and Born charges with their ground state (29 atoms, 36 k-points, further k-points of its own for the field's response): 68 s on 16 vCPUs (AMD EPYC).", "pydefect, finite-size charge corrections, 17 runs: 1 to 4 s each on 4 vCPUs (AMD EPYC), summing to 37 s.", "Its runs, timed or not, include those on the perfect crystal, and any on an element, but not those behind its hull of competing phases."]}}